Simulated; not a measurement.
{"formula": "Zr4Ru3Ir", "space_group": "Pmmm", "property": "relaxed structure and formation energy", "method": {"name": "r²SCAN", "program": "dft", "known_error": "On alloys and other crystals with few anions or none in our tests, it missed measured formation enthalpies by 0.05 eV per atom and volumes by 1.5% on average. Its competing phases and elements may have used any of our builds. Put on one zero, their energies agreed within 0.13 meV per atom in nine of ten, but about one magnetic run in fifty ended in another state."}, "notes": ["A learned potential took the relaxation's first steps, and DFT finished it. No distortion of lower symmetry was looked for, except any that an order of spins or orbitals brings, so the crystal may be unstable against one.", "The values with spin–orbit coupling rest on a further run, with no atom moved. All the others leave it out.", "The hull is built from a list of measured and predicted phases of these elements, in the same method. Most of those were relaxed by a learned potential and then loosely by DFT, which in a few left the potential's cell as it was.", "In our tests the cohesive energies of 22 transition metals missed by 0.4 eV per atom on average, and a compound carries its elements' errors in proportion.", "The states at the Fermi level are averaged over about 0.1 eV.", "A label such as Zr1 counts that element's sites, in the structure's order.", "The formation energy is relative to ω-Zr (lower in r²SCAN than its usual form), hcp Ru and fcc Ir.", "Our list of phases has no other structure of this formula, so none was compared."], "structure": {"cell": {"a": 3.298, "b": 4.598, "c": 9.189}, "sites": [["Zr", "1a", 0, 0, 0], ["Zr", "1c", 0, 0, 0.5], ["Zr", "2r", 0, 0.5, 0.2481], ["Ru", "1f", 0.5, 0.5, 0], ["Ru", "2s", 0.5, 0, 0.2508], ["Ir", "1h", 0.5, 0.5, 0.5]], "relaxed_in": "r²SCAN", "before_relaxation": {"source": "a calculated one from the Alexandria database", "space_group": "Pmmm", "cell": {"a": 3.299, "b": 4.633, "c": 9.26}, "sites": [["Zr", "1a", 0, 0, 0], ["Zr", "1c", 0, 0, 0.5], ["Zr", "2r", 0, 0.5, 0.248], ["Ru", "1f", 0.5, 0.5, 0], ["Ru", "2s", 0.5, 0, 0.2503], ["Ir", "1h", 0.5, 0.5, 0.5]]}}, "values": {"formation_energy_eV_per_atom": -0.756, "energy_above_hull_meV_per_atom": 27, "cohesive_energy_eV_per_atom": 6.85, "band_gap_eV": 0.0, "states_at_fermi_level_per_eV_per_atom": 0.46, "unenhanced_sommerfeld_coefficient_mJ_per_K2_per_mol_of_atoms": 1.08, "density_g_per_cm3": 10.25, "volume_Å3_per_atom": 17.42, "magnetic_order": "none", "formation_energy_with_spin_orbit_eV_per_atom": -0.754, "band_gap_with_spin_orbit_eV": 0.0, "states_at_fermi_level_with_spin_orbit_per_eV_per_atom": 0.46, "dimensions_of_bonding": 3, "is_polar": false, "nearest_neighbours_Å": {"Zr–Ru": 2.81, "Zr–Ir": 2.83}, "neighbours": {"Zr1": "8 Ru at 2.83 Å and 6 Zr (4 at 3.24 and 2 at 3.30 Å)", "Zr2": "4 Ru at 2.82 Å, 4 Ir at 2.83 Å and 6 Zr (4 at 3.26 and 2 at 3.30 Å)", "Zr3": "6 Ru (2 at 2.81 and 4 at 2.83 Å), 2 Ir at 2.84 Å and 6 Zr (2 at 3.24, 2 at 3.26 and 2 at 3.30 Å)", "Ru1": "8 Zr (4 at 2.81 and 4 at 2.83 Å) and 6 Ru (4 at 3.26 and 2 at 3.30 Å)", "Ru2": "8 Zr (2 at 2.82 and 6 at 2.83 Å), 2 Ir at 3.25 Å and 4 Ru (2 at 3.26 and 2 at 3.30 Å)", "Ir": "8 Zr (4 at 2.83 and 4 at 2.84 Å), 4 Ru at 3.25 Å and 2 Ir at 3.30 Å"}, "lowest_mixture_of_other_formulas": [{"formula": "ZrRu", "space_group": "Pm-3m", "share_of_atoms": 0.75, "formation_energy_eV_per_atom": -0.72, "structure_is_from": "the Materials Project"}, {"formula": "ZrIr", "space_group": "Cmcm", "share_of_atoms": 0.25, "formation_energy_eV_per_atom": -0.972, "structure_is_from": "the Materials Project"}], "energy_above_that_mixture_meV_per_atom": 27}, "notes_on_the_results": {"notes": ["No lower state came from starting with parallel or opposed spins."]}, "run_times": {"relaxation_and_ground_state": ["The learned potential PET-MAD, first guess at the structure, which DFT may not use (8 atoms): 16 s on 4 vCPUs (Intel Xeon).", "r²SCAN single point, 11 runs (8 atoms): from 13 s (240 k-points, light settings) to 41 s (240 k-points, spin-polarised, light settings) on 4 vCPUs (Intel Xeon), summing to 3.8 min.", "r²SCAN single point, 4 runs (16 atoms, spin-polarised, light settings): from 12 s to 19 s (both of those: 120 k-points) on 16 vCPUs (Intel Xeon), summing to 66 s.", "r²SCAN relaxation, 2 runs (8 atoms): 10 s (252 k-points, 5 steps) and 18 s (616 k-points, 4 steps) on 16 vCPUs (Intel Xeon).", "r²SCAN single point with band energies (8 atoms, 288 k-points, bands at 269 k-points): 12 s on 16 vCPUs (Intel Xeon).", "r²SCAN single point with density of states (8 atoms, 180 k-points, 1,440-point k-mesh for the density of states): 8 s on 16 vCPUs (Intel Xeon).", "r²SCAN+SOC single point with density of states (8 atoms, 180 k-points, 1,440-point k-mesh for the density of states): 31 s on 16 vCPUs (Intel Xeon).", "Together these used 55 vCPU-minutes."]}}